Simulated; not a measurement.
{"step": "Si2H6* → 2 SiH3*", "covered_by": "iPr-dad*, 1 in the cell, or 0.6 a nm²", "abbreviations": {"iPr-dad": "1,4-diisopropyl-1,4-diazabutadiene, C8H16N2"}, "face": "CoSi(100)", "about": "Part of a network of reactions for the thermal atomic layer deposition of CoSi on itself. The slab was cut from the crystal at rev-vdW-DF2's lattice (a = 4.419 Å), and is 7.5 Å thick, with its lowest 50% of atoms held and Co and Si outermost. In rev-vdW-DF2 it had the lowest surface energy, by only 1 to 3%, of 29 endings of 6 low-index faces that aren't polar, each in its smallest cell, at chemical potentials midway between those of the film's equilibria with its two neighbouring solids. In rev-vdW-DF2's tests of this slab with Cl, CO and an adatom, a finer k-mesh than the energies' moved an energy of adsorption by up to 0.008 eV (0.5%), a wider cell (where the site was the same) by 0.005 eV (0.3%), and more held layers by 0.01 eV (0.7%), where the percentages are of those energies' mean size. The clean slab has no moment in rev-vdW-DF2, but r²SCAN+rVV10 has a magnetic state that is 20 meV an atom lower, which isn't used.", "method": "Plane-wave PAW DFT in our DFT code. rev-vdW-DF2 made the structures and vibrations, from starts that learned potentials proposed, and r²SCAN+rVV10, optB88-vdW and RPBE are single points on those structures. optB88-vdW is close kin to rev-vdW-DF2, so their agreement shows little. RPBE has no dispersion, so it binds large fragments too weakly, to the slab and to each other. A star marks what is adsorbed. Energies are electronic, with no zero-point energy unless they say so. PET-MAD ran with D3 dispersion. The slab is Co64Si64, with its lowest 64 atoms held, in a cell of 1.56 nm² by 25 Å, with a dipole correction. Its k-mesh is 2×2 shifted for structures and 2×2 shifted for energies, which are extrapolated from a Gaussian smearing of 0.2 eV. Each energy had a search for lower electronic states. rev-vdW-DF2's also tested for a magnet, and the other methods have spin only where it found one. In a bond or a structure the slab's atoms are marked (s) and the layer's (l), and z is from the slab's highest atom under the layer alone. Atoms count as bonded within 1.22 times the sum of their covalent radii plus 0.1 Å, and hollows of different stacking aren't told apart. Wavenumbers are with the slab held still, so by the reduced mass the stretch of a bond to one of its atoms is too low, by up to about half where that atom is much the lighter. The layer is held still too, so the stretch of a heavy atom's bond to one of its light atoms can be several times too low. The layer's copies are spectators, and whatever the equation names is added to them. Every structure has that same count, which stay whole on the slab but are arranged anew, and its energy is taken against the layer alone, as its own search arranged it, which needn't be the lowest way. What is added can squeeze the spectators into the rest of a small cell, which can cost more than on a wide face at this coverage. Only a metal atom that is added, bare or in a complex, may bond to spectators, and not if one of its ligands is their like. Any other bond to one counts as another species, and so as another step. Whether such a layer would form, or last at a process's temperature, isn't tested here. Each reactant and product is at its lowest found, in a cell of its own with the whole layer. But Si2H6* was sought by landing the free molecule, so a lower form may lie behind a barrier. A path may pass through such a form, and the values still count from the given one.", "the_layer_alone_in_rev-vdW-DF2": {"copies_by_their_bonds": {"C to 1 Co; C to 1 Co and 1 Si; N to 1 Co and 1 Si; N to 1 Si": 1}}, "search": "The learned potential PET-MAD began 18 scans and 40 guesses with the bonds half made, tried tops in 64 further arrangements of the spectators, and refined the lowest. DFT tried 2 of its lowest paths, and a lower one may exist. Moves between sites, of the spectators too, are taken to be faster than the step.", "known_errors": ["Against 15 barriers of small molecules on Ru, Rh, Ir and NiAl, derived from measurements (three are those of functionals that match molecular beams, one of them RPBE), the mean absolute error was 0.41 eV (46% of the mean size) in rev-vdW-DF2, 0.50 (55%) in r²SCAN+rVV10, 0.35 (39%) in optB88-vdW and 0.16 (18%) in RPBE. On average rev-vdW-DF2 put the 7 from the gas 0.56 eV (77%) too low, the 5 splittings on the surface 0.29 eV (31%) too low and the 3 recombinations 0.28 eV (22%) too high. In rev-vdW-DF2, 29 differences between them of over 0.2 eV (0.87 on average) were 58% off, and 86% had the right sign. So rev-vdW-DF2 missed our pass mark (0.2 eV and 25%, with differences under 50% off and 85% right in sign). RPBE met it. Trends between faces are barely tested. No measured case had a halogen, a precursor or a large ligand, or was on Mo or a silicide.", "That check is of clean faces. Among spectators only two values were checked, water's binding among O on Ru and CO's barrier to burning among O on Rh (with 0.44 of a layer, against the measured 0.5), and the mean absolute error was 0.18 eV (20% of the mean size) in rev-vdW-DF2, 0.33 (37%) in r²SCAN+rVV10, 0.18 (21%) in optB88-vdW and 0.27 (30%) in RPBE. These are too few for a pass.", "A lower arrangement may exist. A fragment that is no step's reactant has seldom had such a start.", "Of 161 random states and tops on covered faces, a search twice as long from another seed found one lower by over 0.1 eV for 29 (18%), by 1.12 eV at most, and only a higher one for 25. It found one for 1 of the 2 that had none.", "In 14 random cases with no spin in the narrower cells, VASP's r²SCAN+rVV10 gave the saddles' heights over their two ends within 0.008 eV of this program's on average (1.0% of their mean size), and 0.04 eV at worst."], "outcome": "The top is a saddle that was converged on DFT's forces, with a negative curvature along its mode. DFT relaxations from its two sides gave the structures before and after it. Those could stop at 0.05 eV/Å, so either may be a shelf and no true minimum.", "top_above_the_reactants_eV": {"covered": {"rev-vdW-DF2": 0.76, "r²SCAN+rVV10": 0.87, "optB88-vdW": 0.64, "RPBE": 0.59, "range": "0.28 eV, 39% of their mean size (0.23 eV without RPBE)"}}, "top_above_the_free_molecule_eV": {"covered": {"rev-vdW-DF2": -1.67, "r²SCAN+rVV10": -1.86, "optB88-vdW": -1.64, "RPBE": -0.69, "range": "1.17 eV, 80% of their mean size (0.22 eV without RPBE)", "signs": "agree"}, "clean": {"rev-vdW-DF2": -1.74, "r²SCAN+rVV10": -2.06, "optB88-vdW": -1.56, "RPBE": -0.72}}, "top_above_the_products_eV": {"covered": {"rev-vdW-DF2": 1.21, "r²SCAN+rVV10": 1.52, "optB88-vdW": 0.91, "RPBE": 0.88, "range": "0.64 eV, 57% of their mean size (0.61 eV without RPBE)"}, "clean": {"rev-vdW-DF2": 0.78, "r²SCAN+rVV10": 0.96, "optB88-vdW": 0.62, "RPBE": 0.71}}, "reaction_energy_eV": {"covered": {"rev-vdW-DF2": -0.44, "r²SCAN+rVV10": -0.65, "optB88-vdW": -0.27, "RPBE": -0.28, "range": "0.38 eV, 93% of their mean size (0.38 eV without RPBE)", "signs": "agree"}}, "rise_of_the_top_from_the_clean_face_eV": {"rev-vdW-DF2": 0.07, "r²SCAN+rVV10": 0.2, "optB88-vdW": -0.08, "RPBE": 0.03, "range": "0.28 eV, of values near zero (0.28 eV without RPBE)", "signs": "differ"}, "entrance": "PET-MAD pressed the molecule through the layer onto the slab and lifted it off in several ways, and DFT relaxed only the highest point of the lowest one or two, with the height of its centre held and springs that keep its bonds from stretching far, which can raise it. A point whose layer then moved by over 0.8 Å is passed over, so the easiest way in may be lower. It lay 5.7 Å from the slab, and at -0.14 eV against the free molecule in rev-vdW-DF2. So no clear barrier over the gas was seen, but the potential may hide one further in. The layer moved by up to 0.3 Å in that relaxation, so a point further in may lie higher.", "rates": {"about": "By transition-state theory, at kT/h over the highest in free energy of the top and the two sides, with no tunnelling, diffusion or count of equivalent paths. Where two fragments meet, a constant is per site, and is to be multiplied by both coverages. The adsorbate's atoms vibrate harmonically on a rigid slab, with imaginary modes and those under 50 cm⁻¹ raised to that, which understates the entropy of what is loosely bound. They leave out the layer's own vibrations and the entropy of its arrangements.", "°C": [200, 300, 400], "forward": {"rev-vdW-DF2_zero_point_change_to_the_top_eV": 0.01, "rev-vdW-DF2_prefactor_over_the_top_at_300_°C_per_s": "1.7e+12", "log10_rate_constant_per_s": {"rev-vdW-DF2": [4.0, 5.5, 6.5], "r²SCAN+rVV10": [2.9, 4.6, 5.7], "optB88-vdW": [5.4, 6.6, 7.4], "RPBE": [5.8, 6.9, 7.7], "range": [2.9, 2.3, 2.0], "range_without_RPBE": [2.5, 2.0, 1.7]}}, "backward": {"rev-vdW-DF2_zero_point_change_to_the_top_eV": 0.0, "rev-vdW-DF2_prefactor_over_the_top_at_300_°C_per_s": "9.7e+12", "log10_rate_constant_per_s": {"rev-vdW-DF2": [0.1, 2.4, 4.0], "r²SCAN+rVV10": [-3.2, -0.4, 1.6], "optB88-vdW": [3.3, 5.0, 6.2], "RPBE": [3.6, 5.3, 6.4], "range": [6.8, 5.7, 4.8], "range_without_RPBE": [6.5, 5.4, 4.6]}}, "from_the_gas": {"about": "Of an ideal gas that is trapped at every collision, and then either leaves or takes this step, on 15 sites a nm². It assumes a free way to where the path begins, which may be a ready hole in the layer, so the real chance may be orders of magnitude lower.", "collisions_per_site_and_s_at_10_Pa": [10000.0, 9300.0, 8600.0], "log10_chance_per_collision_if_the_way_in_is_free": {"rev-vdW-DF2": [0.0, 0.0, 0.0], "r²SCAN+rVV10": [0.0, 0.0, 0.0], "optB88-vdW": [0.0, 0.0, 0.0], "RPBE": [0.0, 0.0, -0.2], "range": [0.0, 0.0, 0.2], "range_without_RPBE": [0.0, 0.0, 0.0]}}}, "in_rev-vdW-DF2": {"apart": {"Si2H6*": "Si to 1 Co (×2); H to 1 Co (×2)", "SiH3*": "Si to 2 Co and 2 Si; H to 1 Co"}, "along_the_path": {"before": {"eV_against_the_top_on_the_structures_mesh": -0.53, "parting_Si1–Si5_Å": 2.64, "bonded": "Si to 1 Co and 1 Si (×2); H to 1 Co (×2)"}, "top": {"eV_against_the_top_on_the_structures_mesh": 0.0, "parting_Si1–Si5_Å": 3.4, "bonded": "Si to 1 Co and 1 Si; H to 1 Co (×2); Si to 1 Co and 2 Si"}, "after": {"eV_against_the_top_on_the_structures_mesh": -0.12, "parting_Si1–Si5_Å": 3.73, "bonded": "Si to 1 Co and 1 Si (×2); H to 1 Co (×2)"}}, "at_the_top": {"bonds_to_the_slab_Å": {"Si1–Co(s)": [2.29], "Si1–Si(s)": [2.33], "H4–Co(s)": [1.58], "Si5–Co(s)": [2.18], "Si5–Si(s)": [2.74, 2.79], "H6–Co(s)": [1.63]}, "own_bonds_Å": {"Si1–H2": 1.5, "Si1–H3": 1.5, "Si1–H4": 1.68, "Si5–H6": 1.68, "Si5–H7": 1.5, "Si5–H8": 1.5}, "bader_charge_e": 0.09, "bader_charges_e": {"Si1": 1.76, "H2": -0.65, "H3": -0.64, "H4": -0.48, "Si5": 1.86, "H6": -0.46, "H7": -0.65, "H8": -0.65}, "work_function_eV": {"the_layer_alone": 3.91, "with_it": 4.06}, "wavenumbers_cm-1": "158i 93 118 211 288 313 336 372 471 533 552 571 614 655 896 975 1034 1218 1545 1619 2075 2106 2119 2124", "moment_of_the_cell_μB": {"the_layer_alone": 0.19, "with_it": 0}, "to_the_nearest_spectators_Å": ["H8–H(l) 2.54"], "structure_Å": "Si1 0.00 0.00 1.94; H2 -0.52 -1.14 2.76; H3 0.35 1.15 2.84; H4 1.57 -0.41 1.51; Si5 -2.82 1.89 1.88; H6 -1.94 3.30 1.60; H7 -2.12 1.32 3.07; H8 -4.24 2.08 2.34; Si(s) -1.18 0.67 0.05; Co(s) 1.12 -0.43 -0.01; Si(s) -3.75 1.28 -0.68; Co(s) -2.14 2.86 0.05; H(l) -5.02 4.35 3.18"}}, "notes": ["Some of the clean face's values are from a cell of another width."], "doubts": ["Some of these results are doubtful; see the notes after them."], "notes_on_the_results": {"doubts": ["On PET-MAD 9 of 56 starts of Si2H6* broke up, so it may split where it reaches the slab, as most of those starts put it in a ready hole in the layer. Its state is only the lowest that stayed whole.", "SiH3* has a moment, but r²SCAN+rVV10 would make the whole slab a magnet. So that method ran without spin, and its energy includes rev-vdW-DF2's change with spin, of -0.00 eV.", "The layer alone has a moment, but r²SCAN+rVV10 would make the whole slab a magnet. So that method ran without spin, and its energy includes rev-vdW-DF2's change with spin, of -0.00 eV."]}, "run_times": ["a search for a fragment's layers with the learned potential PET-MAD (284 atoms): 8,229 s on 16 vCPUs (AMD EPYC).", "anneals by molecular dynamics, and relaxations with a learned potential, and not DFT (154 atoms): 117 s on one shared H100.", "relaxations with a learned potential, and not DFT (154 atoms): 3 s on one shared H100.", "rev-vdW-DF2 relaxation of a slab in our DFT code, 5 runs (154 atoms): 309 to 691 s each on 16 vCPUs (AMD EPYC).", "rev-vdW-DF2 single point on a slab in our DFT code, with a search for lower electronic states, 4 runs (154 to 162 atoms): 78 to 3,213 s each on 16 vCPUs (AMD EPYC, Intel Xeon).", "a search for a fragment's poses with the learned potential PET-MAD (136 atoms): 817 s on 16 vCPUs (AMD EPYC).", "a search for a step's saddles with the learned potential PET-MAD, 2 runs (136 to 162 atoms): 1,512 to 3,740 s each on 16 vCPUs (AMD EPYC, Intel Xeon).", "a search for a fragment's poses among spectators with the learned potential PET-MAD (162 atoms): 1,359 s on 16 vCPUs (Intel Xeon).", "rev-vdW-DF2 search for a saddle and its ends in our DFT code, with the learned potential PET-MAD choosing the steps (162 atoms): 1,760 s on 16 vCPUs (Intel Xeon).", "r²SCAN+rVV10 single point on a slab in our DFT code, with a search for lower electronic states, 2 runs (154 to 162 atoms): 317 to 340 s each on 16 vCPUs (Intel Xeon).", "optB88-vdW single point on a slab in our DFT code, with a search for lower electronic states, 2 runs (154 to 162 atoms): 63 to 1,054 s each on 16 vCPUs (AMD EPYC, Intel Xeon).", "RPBE single point on a slab in our DFT code, with a search for lower electronic states, 2 runs (154 to 162 atoms): 61 to 1,480 s each on 16 vCPUs (AMD EPYC, Intel Xeon).", "rev-vdW-DF2 force constants of an adsorbate by finite differences in our DFT code, 2 runs (162 atoms): 939 to 1,179 s each on 16 vCPUs (Intel Xeon)."]}